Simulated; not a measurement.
{"formula": "Ba3In2O5Cl2", "space_group": "I4/mmm", "property": "electronic permittivity and Born charges", "method": {"name": "HSE06 perturbation theory, with the ions held, on the structure from r²SCAN", "program": "dft", "known_error": "In our tests of HSE06 on 19 crystals without moments, the electronic permittivity was typically 2% from the measured one, and at worst 35% too low."}, "notes": ["The indices and the reflectance, at normal incidence, hold well below the gap and above the vibrations, and the polarisability is by Clausius and Mossotti's relation. A single permittivity is a mean over directions, and the single index and the reflectance follow from the mean electronic permittivity. The principal indices are listed lowest first, and the birefringence is their spread.", "Tensors have x along a and y in the plane of a and b, and a Born tensor is that of the atom at its site's listed position, with a row for each direction of the field. An element's sites are numbered in the structure's order.", "The structure's stability wasn't tested in HSE06.", "The remaining notes are on the crystal's structure and ground state.", "The gap of an oxide of Zn, Cd, In or tetravalent Sn in r²SCAN is often half the real one."], "values": {"electronic_permittivity": 3.69, "refractive_index": 1.92, "principal_refractive_indices": [1.891, 1.938, 1.938], "birefringence": 0.046, "reflectance_below_the_gap": 0.1, "electronic_polarisability_Å3_per_formula_unit": 25.7, "electronic_permittivity_tensor": [[3.75, 0, 0], [0, 3.75, 0], [0, 0, 3.58]], "born_charges_e": [{"site": "Ba1", "mean": 2.67, "tensor": [[2.74, 0, 0], [0, 2.74, 0], [0, 0, 2.54]]}, {"site": "Ba2", "mean": 2.62, "tensor": [[2.61, 0, 0], [0, 2.61, 0], [0, 0, 2.63]]}, {"site": "In", "mean": 3.29, "tensor": [[3.53, 0, 0], [0, 3.53, 0], [0, 0, 2.8]]}, {"site": "O1", "mean": -2.27, "tensor": [[-2.0, 0, 0], [0, -2.0, 0], [0, 0, -2.82]]}, {"site": "O2", "mean": -2.36, "tensor": [[-2.99, 0, 0], [0, -2.24, 0], [0, 0, -1.84]]}, {"site": "Cl", "mean": -1.39, "tensor": [[-1.27, 0, 0], [0, -1.27, 0], [0, 0, -1.61]]}]}, "structure": {"cell": {"a": 4.254, "c": 25.125}, "sites": [["Ba", "2a", 0, 0, 0], ["Ba", "4e", 0, 0, 0.1605], ["In", "4e", 0, 0, 0.4177], ["O", "2b", 0, 0, 0.5], ["O", "8g", 0, 0.5, 0.0933], ["Cl", "4e", 0, 0, 0.2952]], "relaxed_in": "r²SCAN", "starting_structure": "a measured one from the Crystallography Open Database"}, "ground_state": {"method": "r²SCAN", "program": "dft", "energy_above_hull_meV_per_atom": 0, "magnetic_order": "none"}, "run_times": {"this_property": ["HSE06 single point (12 atoms, 25 k-points): 9 s on 16 vCPUs (AMD EPYC).", "HSE06 DFPT permittivity and Born charges with their ground state (12 atoms, 25 k-points, further k-points of its own for the field's response): 43 s on 16 vCPUs (AMD EPYC).", "Together these used 14 vCPU-minutes."]}}